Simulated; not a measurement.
{"formula": "In7GaSn4", "space_group": "C2/m", "property": "Bader charges", "method": {"name": "r²SCAN, with Bader's analysis of the density", "program": "our DFT code", "known_error": "In our tests on over 100 crystals, our DFT code's and VASP's mean charges of an element differed by 0.01 e in the median, and by about 0.3 e at most, in perchlorates, where our DFT code's match a calculation with all the electrons."}, "notes": ["Sites are numbered by element in the order of the structure's list, and are given only where an element's atoms differ by 0.05 e or more.", "A Bader charge is not an oxidation state: in a salt it's usually smaller, and in an alloy it also counts how the atoms share the space.", "Our own script averages the atoms' charges, and gives any maximum of the density on a bond between two like atoms of a non-metal or metalloid to those atoms.", "Electrons between the atoms, as in an electride, count as an atom's unless the density has a maximum there.", "The values leave out spin–orbit coupling.", "The remaining notes are on the crystal's structure and ground state.", "r²SCAN puts grey tin, the reference for Sn, about 0.1 eV per atom too far below white tin, the metal (against the real difference in Mehl et al., arXiv:2010.07168). So a metal's formation energy can be about 0.1 eV too high for each Sn atom, as our fit to measured intermetallics also finds, with a wide scatter. That changes its energy above the hull only where elemental Sn is a competing phase."], "values": {"mean_charges_e": {"In": 0.12, "Ga": -0.17, "Sn": -0.16}, "charges_of_unlike_sites_e": {"In1": 0.17, "In2": 0.06, "In3": 0.13, "In4": 0.14, "Sn1": -0.19, "Sn2": -0.13}, "mean_basin_volumes_Å3": {"In": 26.5, "Ga": 22.8, "Sn": 30.8}}, "structure": {"cell": {"a": 14.052, "b": 5.562, "c": 10.069, "beta": 122.63}, "sites": [["In", "2a", 0, 0, 0], ["In", "4i", 0.1535, 0, 0.5403], ["In", "4i", 0.324, 0, 0.0706], ["In", "4i", 0.4101, 0, 0.6663], ["Ga", "2b", 0, 0.5, 0], ["Sn", "4i", 0.0797, 0, 0.7663], ["Sn", "4i", 0.2449, 0, 0.3035]], "relaxed_in": "r²SCAN", "starting_structure": "a calculated one from the Alexandria database"}, "ground_state": {"method": "r²SCAN", "program": "our DFT code", "energy_above_hull_meV_per_atom": 108, "magnetic_order": "none"}, "run_times": {"this_property": ["Our DFT code, r²SCAN single point with Bader charges (12 atoms, 288 k-points): 13 s on 16 vCPUs (AMD EPYC)."]}}